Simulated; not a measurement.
{"formula": "La6IO12", "space_group": "R-3", "property": "band gap", "method": {"name": "HSE06, without phonons or spin–orbit coupling, but for the values that name the coupling", "program": "dft", "known_error": "We have no test on such magnets, and in our tests on 44 magnetic insulators of 3d metals HSE06 missed the measured gap by 0.7 eV on average."}, "notes": ["Whether the gap is direct is judged in the zone of the magnetic cell, which is twice as large as the crystal's primitive cell and folds its bands.", "That is with the moments along c, and is only an estimate, since a magnet's band edges may be other states in the two methods.", "The remaining notes are on the crystal's structure and ground state.", "r²SCAN can choose the wrong magnetic order, or give one to a crystal that really has none."], "structure": {"cell": {"a": 10.397, "c": 9.988}, "sites": [["La", "18f", 0.0452, 0.2537, 0.6474], ["I", "3a", 0, 0, 0], ["O", "18f", 0.0359, 0.2271, 0.4044], ["O", "18f", 0.0428, 0.1826, 0.8921]], "relaxed_in": "r²SCAN", "starting_structure": "a calculated one from the Alexandria database"}, "values": {"band_gap_eV": 1.28, "gap_type": "indirect, but nearly direct", "least_direct_gap_eV": 1.31, "band_gap_with_spin_orbit_eV": 1.28, "sizes_of_the_largest_moments_within_atomic_spheres_μB": {"O": 0.12}}, "ground_state": {"method": "r²SCAN", "program": "dft", "energy_above_hull_meV_per_atom": 33, "band_gap_eV": 0.54, "band_gap_with_spin_orbit_eV": 0.55, "magnetic_order": "antiferromagnetic"}, "notes_on_the_results": {"notes": ["Spin–orbit coupling doesn't change the gap in r²SCAN on this structure, and so is taken not to change HSE06's.", "The remaining notes are on the crystal's structure and ground state.", "Each spin is spread over several atoms or lies between them. The spin density's absolute value adds up to 1.00 μB per formula unit, and the moments within atomic spheres, without their signs, to 0.76. The state that counts as parallel spins has a net moment of 0.99 μB per formula unit."]}, "run_times": {"this_property": ["HSE06 single point with band energies (38 atoms, 3×3×3 k-mesh, bands at 6 k-points, spin-polarised): 4.5 min on 32 vCPUs (Intel Xeon)."]}}